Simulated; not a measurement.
{"title": "On fluorinated rutile SnO₂(110), with 9.3 F per nm², one Sn atom takes 2 NMe₃", "sort": "ligand addition", "process": "A model of a step in thermal atomic layer etching. Materials and reagents are varied systematically, so this pair needn't be a known or workable etch.", "surface": "fluorinated rutile SnO₂(110), with 9.3 F per nm². The reacting atom is one of the top Sn atoms, chosen for its bonds to F. It starts with 5 O and 1 F as neighbours, of which 1 F is terminal.", "notation": "Each energy is that of its equation's right side less the left, so it's negative where energy is released. What isn't in square brackets is a gas. NMe₃ is trimethylamine.", "series": [{"series": "On fluorides and fluorinated surfaces, a metal atom takes 2 NMe₃", "what_changes": "the surface", "here": "fluorinated rutile SnO₂(110), with 9.3 F per nm²"}, {"series": "On fluorinated rutile SnO₂(110), with 9.3 F per nm², one Sn atom takes 2 of a neutral base", "what_changes": "the ligand", "here": "NMe₃"}, {"series": "On fluorinated rutile SnO₂(110), with 9.3 F per nm², one Sn atom takes one NMe₃ after another", "what_changes": "their number", "here": 2}], "method": {"slab": "The slab was cut from the bulk crystal, with 4 trilayers, of which the lowest 2 are held. Some of the top layer's O were each exchanged for two F, at places that were sought with the learned potential PET-MAD and ranked in r²SCAN+rVV10. Its back has the same ending, which is held too. For this record DFT relaxed all but the 78 held atoms of the slab's 156 (Sn₄₈O₈₄F₂₄), in a periodic cell of 11.71 by 11.71 Å at 70° (1.29 nm²) that is 35 Å high.", "dft": "Plane-wave PAW DFT in our DFT code, with a cutoff of 570 eV (around which the plane waves fade out), the Γ point alone, Gaussian smearing of 0.02 eV and a dipole correction. Each gas is one molecule in a box, at the same cutoff. Structures were converged on r²SCAN+rVV10's own forces, to 0.03 eV/Å unless a doubt says otherwise, by our optimiser, in which a learned potential only chooses the next point. Each energy is then a single point with a search for lower electronic states, magnetic ones included. The values in HSE06-D3(BJ), rev-vdW-DF2, RPBE and ωB97M-V are such single points on r²SCAN+rVV10's structures, and not those methods' own minima or saddles. RPBE has no dispersion term, so can put a state that dispersion binds, as it does a large adsorbed molecule, far too high.", "search": "Each changed surface was searched with the potential PET-MAD-S 1.6, learned from r²SCAN without spin, with D3(BJ) added, in 432 to 768 relaxations from random starts, short hot dynamics, ligands placed anew and hops of anions. Only forms in which every ligand is whole and bonded to the reacting atom, and no other metal atom has moved by over 1.6 Å, were counted. Those counts include a deeper search, from new starts and with more moves of anions, for the surface without its Sn atom and 4 F. The vacancy was also searched without the limit on moves, which gained 0.1 eV at most. Molecules' shapes and spins were searched with the learned potential OrbMol-v2. DFT relaxed the lowest one or few of each, and its own lowest is given. A lower form may exist."}, "known_errors": ["This sort of step hasn't been checked against measurements on surfaces.", "A search with twice the effort and another seed led DFT to a form of one of the changed surfaces over 0.1 eV lower in 11 of 46 repeated cases (by up to 1.33 eV). Those repeats were made without any deeper search. On halides, slabs with 1.5 to 2.1 times the atoms changed 12 cases' energies by 0.076 eV on average (2.1% of their mean size), and by at most 0.22. VASP, on the same structures and where it found the same total moments, changed 26 cases' energies by 0.035 eV on average (1.3% of their mean size), and by at most 0.18. A finer k-mesh changed 24 cases' energies by 0.007 eV on average (0.2% of their mean size), and by at most 0.08.", "With two or more ligands on the atom, one search alone can miss a far lower form. ", "Molecules and crystals passed our check of the changes between like cases, against measured or tabulated enthalpies, which include the vibrations that these energies lack. r²SCAN+rVV10's mean errors, with their shares of the enthalpies' mean size, were 0.17 eV (5%) for 19 sublimations of halides, 0.10 eV (9%) for 13 gaseous dimers and adducts, 0.31 eV (33%) for 9 gas reactions that each exchange two to four F for Cl (half of it from InF₃ alone) and 0.33 eV (35%) for 4 reactions that form gaseous acetylacetonates. In the first two groups its values mostly lie above the enthalpies. On r²SCAN+rVV10's structures the four shares were 4, 8, 50 and 52% in HSE06-D3(BJ); 11, 10, 39 and 46% in rev-vdW-DF2; 43, 42, 41 and 53% in RPBE; 4, 5, 35 and 24% in ωB97M-V.", "Energies are electronic ones, extrapolated to no smearing, with no zero-point, thermal or entropy terms and no spin–orbit coupling. They hold for this slab and coverage, and the slab's size wasn't varied for this case.", "These are differences between minima. No barrier was calculated, nor any decomposition of the ligands, and each gas is the one written molecule, though some would condense or form larger ones."], "doubts": ["Binding on this face changes with the number of layers. On the bare slab, split water is bound about 0.1 eV (6%) more weakly than with five or six."], "values": [{"quantity": "energy for the atom to leave as its plain halide", "definition": "[the starting surface] → [the surface without its Sn atom and 4 F] + SnF₄", "eV": {"r²SCAN+rVV10": 5.96, "HSE06-D3(BJ)": 5.73, "rev-vdW-DF2": 4.69, "RPBE": 2.67, "ωB97M-V": 5.98}, "agreement": "The 4 methods with dispersion agree on the sign, and span 1.29 eV, or 22% of r²SCAN+rVV10's value. RPBE, without dispersion, has the same sign as r²SCAN+rVV10."}, {"quantity": "energy of the whole removal from this site", "definition": "[the starting surface] + 2 NMe₃ → [the surface without its Sn atom and 4 F] + SnF₄(NMe₃)₂", "eV": {"r²SCAN+rVV10": 2.89, "HSE06-D3(BJ)": 3.06, "rev-vdW-DF2": 2.05, "RPBE": 1.17, "ωB97M-V": 3.05}, "agreement": "The 4 methods with dispersion agree on the sign, and span 1.01 eV, or 35% of r²SCAN+rVV10's value. RPBE, without dispersion, has the same sign as r²SCAN+rVV10."}], "notes": ["In 144 relaxations, from the site as it was prepared, the potential found no minimum for the Sn atom with 2 NMe₃ on it, or for a state on the way to it. Most often a ligand was no longer bonded to the reacting atom. So the values that need it aren't given.", "In the search for the surface with 1 NMe₃ on its Sn atom, the learned potential met a form 1.03 eV below its own lowest, in which a ligand was no longer bonded to the reacting atom, and which DFT didn't calculate. That form was passed over, so the state may be metastable.", "With 1 NMe₃, 1 of the surface's own F has gone to a new site, and that state's energy includes this, on which the methods can differ much."], "states": {"about": "All of these are r²SCAN+rVV10's, unless a key names another method. An atom's number is its place in the cell, and a bonded neighbour is any atom within about 1.3 times the sum of the covalent radii. A slab's gap and edges are those of the whole thin slab at its k-points, surface states and underside included, so they aren't the material's own. Where a molecule has no bound empty level, its LUMO is a state of its box. The dipole is the whole cell's, and is positive where its positive end is on top. Numbers differ from state to state. Positions are those of the reacting atom, its ligands and their bonded neighbours, or of the atoms around a vacancy, with the vacuum along +z.", "each": [{"state": "the starting surface", "formula": "Sn₄₈O₈₄F₂₄", "bonded_neighbours_Å": {"Sn139": "F151 1.90, O109 2.09, O123 2.09, O131 2.09, O127 2.09, O121 2.09"}, "bonds_that_tie_it_to_the_surface_Å": {"Sn139": [2.09, 2.09, 2.09, 2.09, 2.09]}, "bader_charges_e": {"Sn139": 2.65}, "gap_eV": {"r²SCAN+rVV10": 2.17, "HSE06-D3(BJ)": 3.29}, "band_edges_from_the_vacuum_eV": {"r²SCAN+rVV10": {"highest_filled": -9.93, "lowest_empty": -7.76}, "HSE06-D3(BJ)": {"highest_filled": -10.93, "lowest_empty": -7.64}}, "dipole_e_Å": -0.01, "positions_Å": "O109 7.16 0.92 16.07; O121 9.24 0.74 18.04; O123 6.62 -1.09 18.04; O127 5.08 1.10 18.04; O131 7.70 2.94 18.04; Sn139 7.16 0.92 18.15; F151 7.16 0.92 20.05"}, {"state": "the surface with 1 NMe₃ on its Sn atom", "formula": "Sn₄₈C₃H₉NO₈₄F₂₄", "other_starts_relaxed_by_dft_lie_higher_by_eV": [0.15, 0.2], "bonded_neighbours_Å": {"Sn139": "O123 2.05, O131 2.07, O121 2.08, O127 2.09, O109 2.15, N157 2.34"}, "bonds_that_tie_it_to_the_surface_Å": {"Sn139": [2.05, 2.07, 2.08, 2.09, 2.15]}, "ligands'_bonds_to_metal_atoms_Å": ["NMe₃: N157–Sn139 2.34"], "rise_from_its_starting_place_Å": 0.11, "bader_charges_e": {"Sn139": 2.5, "N157": -1.1, "sum over the ligands": 0.3}, "gap_eV": {"r²SCAN+rVV10": 2.17, "HSE06-D3(BJ)": 3.13}, "dipole_e_Å": 0.9}, {"state": "NMe₃", "formula": "C₃H₉N", "bader_charges_e": {"N1": -1.03}}, {"state": "the surface without its Sn atom and 4 F", "formula": "Sn₄₇O₈₄F₂₀", "other_starts_relaxed_by_dft_lie_higher_by_eV": [0.21, 0.46], "bonded_neighbours_Å": {"O109": "Sn85 1.97, Sn90 1.98", "O121": "Sn135 1.94, Sn143 1.95", "O131": "Sn136 1.94, Sn143 1.95", "O123": "Sn139 1.95, Sn133 1.95", "O127": "Sn139 1.95, Sn134 1.95", "Sn139": "O123 1.95, O127 1.95, O110 2.01, O126 2.16, O129 2.16", "Sn143": "O131 1.95, O121 1.95, O111 2.01, O122 2.11, O132 2.11", "Sn133": "O123 1.95, O128 2.04, O117 2.05, O115 2.06, F144 2.09, F149 2.15"}, "gap_eV": {"r²SCAN+rVV10": 1.68, "HSE06-D3(BJ)": 2.74}, "dipole_e_Å": 1.01, "positions_Å": "O109 7.17 0.92 16.01; O121 9.44 0.78 18.42; O123 6.51 -1.29 18.44; O127 4.86 1.07 18.44; O131 7.81 3.11 18.42; Sn133 7.75 -2.73 18.02; Sn139 4.66 -0.83 18.03; Sn143 9.67 2.67 18.02"}, {"state": "SnF₄(NMe₃)₂", "formula": "SnC₆H₁₈N₂F₄", "bonded_neighbours_Å": {"Sn1": "F2 1.95, F5 1.95, F4 1.96, F3 1.96, N19 2.26, N6 2.26"}, "bader_charges_e": {"Sn1": 2.65, "F2": -0.75, "F3": -0.76, "F4": -0.76, "F5": -0.76, "N6": -1.1, "N19": -1.1}, "homo_lumo_gap_eV": {"r²SCAN+rVV10": 6.35, "HSE06-D3(BJ)": 7.3}, "positions_Å": "Sn1 8.61 9.94 8.50; F2 10.49 10.08 9.02; F3 6.73 9.79 7.96; F4 8.12 9.98 10.39; F5 9.17 9.92 6.63; N6 8.35 12.18 8.45; C7 7.12 12.53 9.20; C8 9.52 12.83 9.07; C9 8.20 12.62 7.04; H10 7.23 12.19 10.23; H11 6.27 12.03 8.75; H12 6.98 13.62 9.18; H13 9.37 13.92 9.06; H14 10.41 12.57 8.51; H15 9.62 12.48 10.09; H16 8.03 13.71 7.02; H17 7.35 12.10 6.60; H18 9.10 12.37 6.49; N19 8.65 7.69 8.55; C20 7.65 7.22 9.53; C21 9.99 7.21 8.95; C22 8.31 7.17 7.21; H23 7.90 7.59 10.52; H24 7.63 6.12 9.53; H25 6.67 7.61 9.25; H26 10.00 6.12 8.97; H27 10.73 7.58 8.23; H28 10.24 7.61 9.93; H29 7.33 7.56 6.93; H30 9.05 7.51 6.49; H31 8.28 6.08 7.24"}, {"state": "SnF₄", "formula": "SnF₄", "bonded_neighbours_Å": {"Sn1": "F5 1.88, F4 1.88, F2 1.88, F3 1.88"}, "bader_charges_e": {"Sn1": 2.72, "F5": -0.68}}]}, "run_times": ["r²SCAN+rVV10 relaxation in our DFT code, with the learned potential PET-MAD choosing the steps, 9 runs (151 to 169 atoms): 72 to 251 s each on 16 vCPUs (AMD EPYC, Intel Xeon).", "r²SCAN+rVV10 single point in our DFT code, with a search for lower electronic states, 9 runs (151 to 169 atoms): 98 to 185 s each on 16 vCPUs (AMD EPYC, Intel Xeon).", "search for low forms with the learned potential PET-MAD and D3(BJ), 6 runs (151 to 169 atoms): 1,518 to 5,797 s each on 16 vCPUs (AMD EPYC, Intel Xeon).", "search for low forms with the learned potential PET-MAD and D3(BJ) (156 atoms): 2,001 s on 32 vCPUs (Intel Xeon).", "rev-vdW-DF2 single point in our DFT code, with a search for lower electronic states, 4 runs (151 to 169 atoms): 67 to 197 s each on 16 vCPUs (AMD EPYC, Intel Xeon).", "RPBE single point in our DFT code, with a search for lower electronic states, 4 runs (151 to 169 atoms): 55 to 121 s each on 16 vCPUs (AMD EPYC, Intel Xeon).", "HSE06-D3(BJ) single point in our DFT code, with a search for lower electronic states (156 atoms): 15 s on one H200.", "ωB97M-V single point in our DFT code, with a search for lower electronic states (156 atoms): 35 s on one H200.", "HSE06-D3(BJ) single point in our DFT code, with a search for lower electronic states (169 atoms): 24 s on one H100.", "ωB97M-V single point in our DFT code, with a search for lower electronic states (169 atoms): 51 s on one H100.", "search for a molecule's low forms with the learned potential OrbMol-v2, 3 runs (5 to 31 atoms): 13 to 135 s each on 8 vCPUs (AMD EPYC).", "r²SCAN+rVV10 relaxation of a molecule in our DFT code, with the learned potential OrbMol-v2 choosing the steps, 3 runs (5 to 31 atoms): 15 to 70 s each on 16 vCPUs (AMD EPYC, Intel Xeon).", "r²SCAN+rVV10 single point of a molecule in our DFT code, with a search for lower electronic states, 2 runs (5 to 13 atoms): 35 to 40 s each on 8 vCPUs (AMD EPYC).", "rev-vdW-DF2 single point of a molecule in our DFT code, with a search for lower electronic states, 2 runs (5 to 13 atoms): 20 to 22 s each on 8 vCPUs (AMD EPYC).", "RPBE single point of a molecule in our DFT code, with a search for lower electronic states, 2 runs (5 to 13 atoms): 10 to 11 s each on 8 vCPUs (AMD EPYC).", "HSE06-D3(BJ) single point of a molecule in our DFT code, with a search for lower electronic states (13 atoms): 30 s on 8 vCPUs (AMD EPYC).", "ωB97M-V single point of a molecule in our DFT code, with a search for lower electronic states (13 atoms): 89 s on 8 vCPUs (AMD EPYC).", "HSE06-D3(BJ) single point in our DFT code, with a search for lower electronic states, 2 runs (151 atoms): 732 to 964 s each on 16 vCPUs (AMD EPYC, Intel Xeon).", "ωB97M-V single point in our DFT code, with a search for lower electronic states, 2 runs (151 atoms): 1,204 to 1,850 s each on 16 vCPUs (AMD EPYC, Intel Xeon).", "r²SCAN+rVV10 single point of a molecule in our DFT code, with a search for lower electronic states (31 atoms): 47 s on 16 vCPUs (AMD EPYC).", "rev-vdW-DF2 single point of a molecule in our DFT code, with a search for lower electronic states (31 atoms): 78 s on 16 vCPUs (Intel Xeon).", "RPBE single point of a molecule in our DFT code, with a search for lower electronic states (31 atoms): 17 s on 16 vCPUs (AMD EPYC).", "HSE06-D3(BJ) single point of a molecule in our DFT code, with a search for lower electronic states (31 atoms): 15 s on one H100.", "ωB97M-V single point of a molecule in our DFT code, with a search for lower electronic states (31 atoms): 27 s on one H100.", "HSE06-D3(BJ) single point of a molecule in our DFT code, with a search for lower electronic states (5 atoms): 10 s on one H200.", "ωB97M-V single point of a molecule in our DFT code, with a search for lower electronic states (5 atoms): 13 s on one H200."]}